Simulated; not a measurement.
{"formula": "TlSbCl4", "space_group": "P2_1/c", "property": "orbital make-up of the electronic states", "method": {"name": "r²SCAN+rVV10, with Löwdin's projections of the states", "program": "our DFT code", "known_error": "In our tests on 61 crystals, our DFT code and VASP agreed within 0.05 eV on a centre and 1 point on a share nine times in ten, but another choice of orbitals often changes a share by 10 to 60% of itself, and typically moves a centre by 0.1 eV, or by 0.3 for an early metal's d and 0.7 for a metal's p."}, "notes": ["Our DFT code projects the states on free atoms' orbitals, made orthogonal by Löwdin's method, and our own script averages over energy, so counts and shares are approximate.", "A shell's centre is the mean energy of the middle 80% of its filled states, over all its element's atoms, and its marks are the means around their 10% and 90% points. Its count includes its share of the bonds, so a formally empty shell has one too.", "Energies are from the valence-band top, and states are counted down to −17 eV. A shell may have gaps between its marks, so its centre is a mean and needn't be a level. Weight in a distant band can pull a mark far out, and the centre too.", "The shares of the highest filled and the lowest empty state are means over any states that are degenerate with them. Those within 0.3 eV can differ, since a flatter band nearby can outweigh that state.", "The rest of the states lies in shells that aren't named, such as most elements' outer s, or in no orbital, as between the atoms.", "These states are calculated without spin–orbit coupling, which would split Sb 5p and Tl 6p.", "The remaining notes are on the crystal's structure and ground state.", "Without spin–orbit coupling, the gap in r²SCAN+rVV10 of a halide of Tl or Pb is typically about 10% too narrow.", "With spin–orbit coupling a gap in r²SCAN+rVV10 is usually too narrow, so it needn't be nearer the real one than the gap without."], "caution": "The crystal's structure or ground state is in some doubt; see the notes after the results.", "structure": {"cell": {"a": 8.778, "b": 8.488, "c": 9.219, "beta": 100.53}, "sites": [["Tl", "4e", 0.1119, 0.2494, 0.5264], ["Sb", "4e", 0.3564, 0.6699, 0.2416], ["Cl", "4e", 0.0778, 0.5691, 0.2476], ["Cl", "4e", 0.2428, 0.5879, 0.6333], ["Cl", "4e", 0.3153, 0.5619, 0.9968], ["Cl", "4e", 0.3825, 0.2012, 0.8167]], "relaxed_in": "r²SCAN+rVV10", "starting_structure": "a calculated one from the Alexandria database"}, "values": {"filled_shells": {"Tl 6s": {"electrons_per_atom": 2.0, "centre_eV": -2.92, "lower_mark_eV": -4.6, "upper_mark_eV": -0.4}, "Tl 6p": {"electrons_per_atom": 0.7, "centre_eV": null, "lower_mark_eV": null, "upper_mark_eV": -1.3}, "Sb 5s": {"electrons_per_atom": 1.9, "centre_eV": -7.21, "lower_mark_eV": -12.7, "upper_mark_eV": -0.7}, "Sb 5p": {"electrons_per_atom": 2.0, "centre_eV": null, "lower_mark_eV": null, "upper_mark_eV": -1.4}, "Cl 3p": {"electrons_per_atom": 5.4, "centre_eV": -2.04, "lower_mark_eV": -4.2, "upper_mark_eV": -0.7}}, "shares_within_0.3_eV_of_the_valence_band_top_percent": {"Cl 3p": 70, "Tl 6s": 14, "Sb 5s": 9, "Sb 5p": 5, "Tl 6p": 1, "the rest": 1}, "shares_within_0.3_eV_of_the_conduction_band_bottom_percent": {"Sb 5p": 61, "Cl 3p": 19, "Tl 6p": 9, "the rest": 10}, "shares_of_the_highest_filled_state_percent": {"Cl 3p": 69, "Tl 6s": 19, "Sb 5s": 8, "Sb 5p": 3, "the rest": 1}, "shares_of_the_lowest_empty_state_percent": {"Sb 5p": 60, "Cl 3p": 16, "Tl 6p": 11, "the rest": 12}}, "ground_state": {"method": "r²SCAN+rVV10", "program": "our DFT code", "energy_above_hull_meV_per_atom": 6, "magnetic_order": "none"}, "notes_on_the_results": {"notes": ["Part of Tl 6p lies far down, among the s bands, which pull its lower mark down to −14.8 eV, and can pull its centre too, which comes out at −5.24 eV, so neither is given as a value.", "Part of Sb 5p lies far down, among the s bands, which pull its lower mark down to −14.6 eV, and can pull its centre too, which comes out at −4.60 eV, so neither is given as a value.", "The remaining notes are on the crystal's structure and ground state.", "The crystal's relaxation moved far from the starting structure."]}, "run_times": {"this_property": ["Our DFT code, r²SCAN+rVV10 single point with density of states (24 atoms, 3×3×3 k-mesh, 294-point k-mesh for the density of states): 82 s on 16 vCPUs (Intel Xeon)."]}}